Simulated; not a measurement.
{"formula": "Ti4Co5Al", "space_group": "P4/mmm", "property": "orbital make-up of the electronic states", "method": {"name": "r²SCAN, with Löwdin's projections of the states", "program": "our DFT code", "known_error": "In our tests on 61 crystals, our DFT code and VASP agreed within 0.05 eV on a centre and 1 point on a share nine times in ten, but another choice of orbitals often changes a share by 10 to 60% of itself, and typically moves a centre by 0.1 eV, or by 0.3 for an early metal's d and 0.7 for a metal's p."}, "notes": ["Our DFT code projects the states on free atoms' orbitals, made orthogonal by Löwdin's method, and our own script averages over energy, so counts and shares are approximate.", "A shell's centre is the mean energy of the middle 80% of its filled states, over all its element's atoms, and its marks are the means around their 10% and 90% points. Its count includes its share of the bonds, so a formally empty shell has one too.", "Energies are from the Fermi level, and states are counted down to −12 eV, or −17 for Ti 3d and Al 3p. A shell may have gaps between its marks, so its centre is a mean and needn't be a level. Weight in a distant band can pull a mark far out, and the centre too.", "Densities of states are of both spins, and are converged to about 5%, except beside narrow peaks and in dips. Those at the Fermi level are averaged over about 0.1 eV, so beside a steep edge they take in its tail.", "The rest of the states lies in shells that aren't named, such as most elements' outer s, or in no orbital, as between the atoms. Most metals' empty p shells aren't projected on, so their neighbours' counts and shares take in part of that weight.", "The remaining notes are on the crystal's structure and ground state.", "r²SCAN puts the magnetic metals Cr, Fe and Co too low in energy beside many of their compounds, so one that has been made can seem unstable, most of all where that element is among its competing phases.", "r²SCAN can give a metal moments that are too large, or that the real one lacks, and can choose the wrong order."], "values": {"filled_shells": {"Ti 3d": {"electrons_per_atom": 2.9, "centre_eV": -2.42, "lower_mark_eV": -4.2, "upper_mark_eV": -0.6}, "Co 3d": {"electrons_per_atom": 7.8, "centre_eV": -2.49, "lower_mark_eV": -3.9, "upper_mark_eV": -1.2}, "Al 3p": {"electrons_per_atom": 2.5, "centre_eV": -3.84, "lower_mark_eV": -7.3, "upper_mark_eV": -1.1}}, "states_at_the_fermi_level_per_eV_per_atom": 0.48, "mean_states_per_eV_per_atom_in_ranges_from_the_fermi_level": {"−1.5 to 0 eV": 0.71, "−0.3 to 0 eV": 0.45, "0 to 0.3 eV": 0.52, "0 to 1.5 eV": 1.13}, "shares_at_the_fermi_level_percent": {"Ti 3d": 56, "Co 3d": 23, "Al 3p": 4, "the rest": 17}, "states_at_the_fermi_level_per_eV_per_atom_of_its_element": {"Ti 3d": 0.67, "Co 3d": 0.22, "Al 3p": 0.2}}, "structure": {"cell": {"a": 2.963, "c": 14.775}, "sites": [["Ti", "2g", 0, 0, 0.1022], ["Ti", "2g", 0, 0, 0.3066], ["Co", "1c", 0.5, 0.5, 0], ["Co", "2h", 0.5, 0.5, 0.2033], ["Co", "2h", 0.5, 0.5, 0.4019], ["Al", "1b", 0, 0, 0.5]], "relaxed_in": "r²SCAN", "starting_structure": "a calculated one from the Alexandria database"}, "ground_state": {"method": "r²SCAN", "program": "our DFT code", "energy_above_hull_meV_per_atom": 43, "magnetic_order": "ferromagnetic"}, "notes_on_the_results": {"notes": ["Within 1.5 eV of the Fermi level the density of states, per eV and atom and averaged over about 0.1 eV, is highest (2.38) at +1.20 eV. Within 1.5 eV of the Fermi level it is lowest (0.35) at −0.40 eV."]}, "run_times": {"this_property": ["Our DFT code, r²SCAN single point with density of states (10 atoms, 432 k-points, 2,420-point k-mesh for the density of states, spin-polarised): 52 s on 16 vCPUs (AMD EPYC)."]}}